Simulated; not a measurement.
{"formula": "MgGa2SnAs4", "space_group": "I-42m", "property": "point defect", "of": {"defect": "Li on Mg's site"}, "method": {"name": "r²SCAN+rVV10 supercell at one k-point, searched from several starting structures in PBEsol, corrected for its size, and set against HSE06's band edges", "program": "VASP 6.6.1, with our DFT code for the band edges and the permittivity, and pydefect 0.10.1 for the correction", "known_error": "Twenty-four acceptors' levels were 0.26 eV from measured ones on average, and mostly too deep; formation energies were 0.5 eV off for Schottky and Frenkel pairs, nearly all in halides, and a like calculation of neutral oxygen vacancies was 0.8 eV off."}, "notes": ["Charges from +1 to −1 were calculated, in a supercell of 48 atoms whose images lie 10.9 Å apart. There, at one mean-value k-point, away from Γ, VASP relaxed eight defect structures with PBEsol, and then, with r²SCAN+rVV10, the best at each charge that the defect held. A relaxation stops, often at its first step in the second functional, once it is predicted to gain under 4 meV more in the first or 8 meV in the second, and that gain is counted. One that runs out of steps may have up to 50 meV left. The size correction (after Kumagai and Oba) uses a static permittivity of 13.2 to 13.4 by axis.", "Only the nearest neighbours are listed, so longer bonds may be left out.", "The remaining notes are on the crystal's structure and ground state.", "With spin–orbit coupling a gap in r²SCAN+rVV10 is usually too narrow, so it needn't be nearer the real one than the gap without."], "caution": "The crystal's structure or ground state is in some doubt; see the notes after the results.", "structure": {"cell": {"a": 5.819, "c": 11.735}, "sites": [["Mg", "2a", 0, 0, 0], ["Ga", "4d", 0, 0.5, 0.25], ["Sn", "2b", 0, 0, 0.5], ["As", "8i", 0.2471, 0.2471, 0.1333]], "relaxed_in": "r²SCAN+rVV10", "starting_structure": "a calculated one from the Alexandria database"}, "values": {"host_band_gap_eV": 1.17, "stable_charges": [0, -1], "transition_levels": [{"charges": "0/-1", "above_valence_band_eV": 0.03, "below_conduction_band_eV": 1.14, "kind": "shallow acceptor"}], "formation_energy_with_fermi_level_at_valence_band_top_eV": {"0": 0.97, "-1": 1.0}, "formation_energy_with_fermi_level_in_mid_gap_eV": 0.42, "growth_for_these_energies": {"favours_the_defect": "most", "chemical_potentials_from_elements_at_0_K_eV": {"Li": -1.23, "Mg": -1.4}, "in_equilibrium_with": ["the phases into which the crystal would decompose, in its place", "solid MgSnAs₂ from the Materials Project", "solid SnAs from the Materials Project", "solid SnAs₃ (structure by analogy)", "solid LiMgAs from the Materials Project"]}}, "ground_state": {"method": "r²SCAN+rVV10", "program": "our DFT code", "energy_above_hull_meV_per_atom": 24, "magnetic_order": "none"}, "notes_on_the_results": {"notes": ["Aligned by the mean electrostatic potential, HSE06's valence-band top lies 0.17 eV below r²SCAN+rVV10's, and its conduction-band bottom 0.19 eV above r²SCAN+rVV10's, whose gap is 0.81 eV with the supercell's settings. These values leave out spin–orbit coupling, which narrows the ground state's gap by 0.10 eV. Unless it is said below, a deep level stays put while those edges move, so its depth changes by that edge's shift.", "The level (0/−1) is shallow: no deeper state of its hole was found by a search that began in PBEsol, and a hydrogen-like model with a calculated band mass of 0.36 free-electron masses binds it by roughly 0.028 eV.", "At a charge of −1, it has 4 As at 2.45 Å, where Mg had 4 As at 2.57 Å.", "These energies put the crystal 24 meV per atom above its competing phases of other formulas, which is within the functional's error, so it is taken as level with them, which narrows the chemical potentials' range or fixes them.", "These further numbers aren't settled. A state at a charge of 0 isn't counted, since some of the charge is in a band. If it is counted, then by r²SCAN+rVV10's own states, at 0 and −1, (0/−1) lies 0.11 eV inside the valence band. A carrier in a wide orbital is counted from its band edge there, and moves with it from r²SCAN to HSE06. The energy of so spread a hole depends on the cell. At its one k-point, the perfect crystal's highest filled level lies 0.37 eV below the valence-band top.", "With the Fermi level less than 0.17 eV below the conduction-band bottom its energy is below zero, so it would form until it had pushed the Fermi level back.", "The remaining notes are on the crystal's structure and ground state.", "At its size, the gap in r²SCAN+rVV10 is typically 20 to 40% too narrow, by our tests, and can be under half the real one."]}, "run_times": {"this_property": ["Our DFT code, r²SCAN single point, 2 runs (8 atoms): 5 s (75 k-points) and 13 s (200 k-points) on 4 vCPUs (Intel Xeon).", "Our DFT code, r²SCAN single point with band energies, 3 runs (8 atoms): from 6 s (5×5×5 k-mesh, bands at 4 k-points) to 12 s (147 k-points, bands at 70 k-points) on 4 vCPUs, summing to 28 s.", "Our DFT code, HSE06 single point with band energies (8 atoms, 75 k-points, bands at 1 k-point): 58 s on 16 vCPUs (Intel Xeon).", "Our DFT code, r²SCAN DFPT Γ-point phonons, permittivity and Born charges with their ground state (8 atoms, 147 k-points, further k-points of its own for the field's response): 62 s on 16 vCPUs (AMD EPYC).", "pydefect, finite-size charge corrections, 7 runs: 2 s each on 4 vCPUs (Intel Xeon), summing to 14 s.", "Its runs, timed or not, include those on the perfect crystal, and any on an element, but not those behind its hull of competing phases."]}}